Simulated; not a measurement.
{"formula": "HgCl", "space_group": "I4/mmm", "property": "the optical frequencies, with the atoms that move in each", "method": {"name": "lattice dynamics at Γ, starting from the crystal as relaxed in revTPSS", "program": "VASP 6.6.1", "run_in": "revTPSS", "as_run": ["VASP calculated the vibrations at Γ from displacements in revTPSS, for the relaxed crystal."], "in_general": "The harmonic frequencies at the zone centre of the primitive cell are calculated in the ground state's own method and magnetic order, for a metal or an insulator. They leave out the longitudinal shift, anharmonicity and the rest of the zone, so they can't show that a crystal is stable. Against 15 or more crystals' measurements, r²SCAN's and HSE06's highest frequency was typically 2 or 3% off, more if soft. Our DFT code gives the force constants, or VASP the forces on displaced atoms, from which our own scripts take them. The scripts impose the crystal's symmetry and the acoustic sum rule, and find the modes."}, "notes": ["VASP calculated the vibrations at Γ from displacements in revTPSS, for the relaxed crystal."], "values": {"lowest_optical_vibration_at_Γ_in_cm⁻¹": 35, "highest_vibration_at_Γ_without_the_longitudinal_shift_in_cm⁻¹": 266}, "structure": {"cell": {"a": 4.566, "c": 11.068}, "sites": [["Hg", "4e", 0, 0, 0.1158], ["Cl", "4e", 0, 0, 0.3362]], "relaxed_in": "revTPSS", "starting_structure": "a measured one from the Crystallography Open Database"}, "notes_on_the_results": {"notes": ["Optical vibrations at Γ in cm⁻¹, each with the element that has the largest share of its kinetic energy: 35 (×2, 96% Hg), 54 (×2, 85% Cl), 122 (×2, 96% Cl), 156 (70% Hg), 231 (85% Cl), 266 (70% Cl). In a polar crystal these are the transverse frequencies.", "Each element's frequency in cm⁻¹, if one of its atoms moved in every primitive cell, all in step, with the other atoms held, as a root mean square over sites and directions: Hg 92 and Cl 150. The root mean square of all the frequencies at Γ, with the three acoustic ones as zero, is 125 cm⁻¹."]}, "run_times": {"this_calculation": ["VASP, revTPSS forces in one displaced cell for Γ phonons, 8 runs (4 atoms, 75 k-points): 27 to 47 s each on 16 vCPUs, summing to 4.6 min."]}}